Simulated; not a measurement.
{"formula": "VS", "space_group": "Cmcm", "property": "surface energy and band edges", "of": {"face": "(0 2 1)", "termination": "half a plane of S, with half a plane of V at 0.25 Å, half a plane of S at 0.50 Å and V at 1.61 Å beneath it as cut"}, "method": {"name": "r²SCAN on a slab", "program": "dft", "known_error": "Magnets with a gap are untested, and on ten faces of other crystals ionisation energies were on average 0.8 eV too low in r²SCAN and 0.4 eV off in HSE06, and up to 1.7 and 1.1 too low."}, "notes": ["The slab was started in the crystal's magnetic order, and no other was tried at the face.", "The band edges are the crystal's own, and leave out the face's states in the gap.", "The moments are sizes, for each element's outermost atoms, however deep those lie. Each is within a sphere whose radius is about 0.4 of its atom's shortest bond, so a change in that bond at the face changes the value by that alone.", "The cut isn't flat, but goes round some atoms.", "The cut breaks 21.7 V–S (2.49 to 2.52 Å) and 4.3 V–V (2.92 Å) bonds per nm², for the two new faces together.", "The slab's atoms weren't shaken in DFT, so any distortion that orders the orbitals at the face may have been missed. In our tests with a U on six faces whose ions have a choice of orbitals, shaking lowered two surface energies, by 12 and 23%.", "The slab is bare and stoichiometric. A learned potential (PET-OMat) chose its cut and starting positions, from which r²SCAN relaxed it, with its middle held. A reconstruction may have been missed.", "The remaining notes are on the crystal's structure and ground state.", "The crystal's structure is within 0.1 Å of space group P6_3/mmc.", "r²SCAN can choose the wrong magnetic order, or give one to a crystal that really has none."], "caution": "The crystal's structure or ground state is in some doubt; see the notes after the results.", "structure": {"cell": {"a": 3.483, "b": 6.154, "c": 5.848}, "sites": [["V", "4a", 0, 0, 0], ["S", "4c", 0, 0.3296, 0.25]], "relaxed_in": "r²SCAN", "starting_structure": "a measured one from the Crystallography Open Database", "slab": {"atoms": 112, "thickness_A": 19.1, "surface_cell": {"a": 6.97, "b": 13.22, "gamma": 90.0}}}, "values": {"surface_energy_J_per_m2": 1.34, "ionisation_energy_eV": 4.93, "electron_affinity_eV": 3.73, "gap_at_face_eV": 0.35, "filled_surface_states_above_valence_top_eV": 0.47, "empty_surface_states_below_conduction_bottom_eV": 0.39, "tensile_surface_stress_averaged_over_directions_N_per_m": 0.8, "outer_atoms_move_out_from_slab_middle_A": {"S": -0.01}, "moment_within_spheres_of_topmost_atoms_μB": {"V": 2.16}, "their_moment_within_spheres_in_the_crystal_μB": {"V": 2.22}}, "ground_state": {"method": "r²SCAN", "program": "dft", "energy_above_hull_meV_per_atom": 0, "magnetic_order": "antiferromagnetic"}, "notes_on_the_results": {"notes": ["A calculation of the band edges in HSE06 failed.", "The remaining notes are on the crystal's structure and ground state.", "Its volume ends 11% larger than in the measured structure from which it began, which is beyond the usual error.", "The crystal's relaxation began in space group Pnma with 8 atoms in the primitive cell, and ended within 0.03 Å of the higher symmetry of space group Cmcm.", "In its magnetic order, a distortion shifts atoms by up to 0.09 Å, which is averaged out in the structure that is given.", "Without a U, the gap in r²SCAN of a compound with moments on an open d shell can be several times too narrow."]}, "run_times": {"this_property": ["The learned potential PET-OMat, first guess at the structure, which DFT may not use (16 atoms): 10 s on 4 vCPUs (AMD EPYC).", "The learned potential PET-OMat, screening and relaxations of candidate slabs, 4 runs: from 47 s (at most 96 atoms, 1 face) to 2.2 min (at most 96 atoms, 8 faces) on 16 vCPUs, summing to 5.3 min.", "r²SCAN relaxation in a fixed cell, 6 runs (spin-polarised, cell with vacuum): from 58 s (32 atoms, 9 k-points, 5 steps) to 37 min (112 atoms, 8 k-points, 4 steps) on 16 vCPUs, summing to 66 min.", "r²SCAN single point, 11 runs (spin-polarised): from 9 s (16 atoms, 5×5×5 k-mesh) to 11 min (80 atoms, 15 k-points, cell with vacuum) on 16 vCPUs, summing to 27 min.", "r²SCAN single point (112 atoms, 15 k-points, spin-polarised, cell with vacuum): 11 min on 32 vCPUs (AMD EPYC).", "r²SCAN single point with band energies, 2 runs (48 atoms, 25 k-points, spin-polarised, cell with vacuum): 3.8 min (bands at 29 k-points) and 4.8 min (bands at 22 k-points) on 16 vCPUs (Intel Xeon).", "r²SCAN single point with band energies (16 atoms, 36 k-points, bands at 1 k-point, spin-polarised): 12 s on 4 vCPUs (AMD EPYC).", "r²SCAN single point with band energies (112 atoms, 15 k-points, bands at 17 k-points, spin-polarised, cell with vacuum): 14 min on 32 vCPUs (AMD EPYC).", "HSE06 single point with band energies (16 atoms, 36 k-points, bands at 3 k-points, spin-polarised): 3.0 min on 16 vCPUs (AMD EPYC).", "HSE06 single point, 2 runs (32 atoms, 9 k-points, spin-polarised, cell with vacuum): 18 to 39 min each on 16 vCPUs.", "HSE06 single point, unfinished (80 atoms, 6 k-points, spin-polarised, cell with vacuum): 5.0 h on 32 vCPUs (AMD EPYC).", "Together these used 218 vCPU-hours.", "These runs were for 3 cuts of its faces together."]}}